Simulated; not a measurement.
{"case": "Te in place of As at the interface of Pd(001) on GaAs(001)", "method": "The results below are calculated by density functional theory, and not measured. Each follows the name of its functional. The learned potential PET-MAD relaxed 64 starting structures. From its lowest and displacements of the best, r²SCAN in our DFT code (PAW, 500 eV, Gaussian smearing of 0.1 eV) relaxed 13 to 0.02 eV/Å on a shifted 3×3 k-mesh, and gave the listed sites' values on 5×5. The slab has a dipole correction. Its two ends are held, at the distance that PET-MAD's relaxation or else the clean cell gave, unless r²SCAN's stress across it was over 0.3 GPa and so reset that. HSE06, also in our DFT code, ran on the whole cell at r²SCAN's structures. Its value is its difference from r²SCAN on 2×2, added to r²SCAN's. Taking that on 2×2 with another shift instead moves the energies and shifts that are given by up to 0.05 eV. For 3 of HSE06's sites our DFT code warned that a state with a gap or unpaired electrons might lie lower, which wasn't pursued. Band edges are the bulk crystal's in the same functional, placed in the cell by the potential at its atoms. For the lower density, only each region's lowest site, and any undistorted rival of a distorted one, were relaxed again by r²SCAN in a wider cell, with spin where they had it and values on 3×3. The meshes leave a change of under about 0.03 eV between the densities unresolved. A site has spin only where a moment is given. Nothing has spin–orbit coupling.", "check_against_measurements": "Too few measurements were found to check this method on compounds: r²SCAN missed 5 measured shifts of the barrier, all but one by hydrogen at an unknown density, by 0.06 eV (root mean square), against 0.14 eV for guessing no change. At contacts on Si and Ge the same method failed its checks of both segregation energies and shifts. No measurement tested a segregation or partition energy at a contact on a compound, which site is lowest, the barriers themselves, or any value in HSE06 or at the lower density.", "numerical_checks": "In 24 cases at contacts, r²SCAN single points in VASP came within 0.08 eV of our DFT code's for one segregation energy each and any shift, and a finer k-mesh moved those by up to 0.04 eV. A longer search found no lower site for that energy but for a form of Se in Si that only a dense sheet can take. A slab thinner by a fifth moved four dopants' energies at one contact by up to 0.07 eV from the semiconductor's interior and 0.13 eV from the metal's.", "limits": "This is one ordered interface at 0 K, with one dopant atom in each cell. It has no steps, dislocations, vacancies, clusters or second phases, which can dominate a real sample, and nothing tests whether so much of the dopant would dissolve.", "interface": "Calculated figures here are r²SCAN's, unless another method is named. Pd (fcc, space group Fm-3m, with a = 3.91 Å before straining) is laid with its (001) face on GaAs(001), and its [1 0 0] direction along the semiconductor's [1 1 0]. The semiconductor has r²SCAN's own lattice, and the contact is strained to fit it, by +2.5% both along that direction and across it. This orientation was picked because it fits a small cell, and needn't be the one in which a real film grows. The GaAs ends in a plane of 4 Ga. The next plane has 8 Pd, and the one over it 8 Pd. The bonds from the semiconductor to the contact, up to 1.2 times the sum of the covalent radii, are 16 Ga–Pd of 2.49 to 2.51 Å and 2 As–Pd of 2.73 Å. The slab has 30 Å of the semiconductor under 15 Å of the contact. The contact's far face is held on the strained crystal's sites, and is bare. The clean slab is calculated without spin, though r²SCAN would give the contact moments of up to 0.5 μB an atom, which the real metal lacks. Hydrogen closes 6 of the 8 bonds of the semiconductor's far face, and lone pairs fill the rest. The learned potential PET-MAD searched over where each crystal ends and how the two lie, with single atoms of Pd added or removed, and r²SCAN relaxed 3 of its lowest structures. The lowest that stayed abrupt was taken, with chemical potentials in the middle of their range. Short anneals with that potential then found no lower arrangement of the same atoms. The search may have missed a lower structure, and kept only abrupt ones, so any mixing or further reaction of the two crystals is left out. The structure wasn't compared with a measured one.", "definitions": "The segregation energy is that of the cell with Te on the lowest site found at the interface, less that with it on the lowest found in one side's interior, both in place of As. It is negative where the dopant prefers the interface, which reaches from about 5.2 Å under the boundary to 3.6 Å over it. The boundary is the height at which GaAs, below, meets Pd. The energies in sites count from that lowest site at the interface. Every cell is neutral and has one dopant, so in an interior too the dopants form a sheet. Its carriers can pass to the other side, 1 to 2 nm away, so that reference isn't a bulk crystal's at a set Fermi level. The shift is the doped cell's barrier for electrons less the clean cell's, from the electrostatic potential at the deep atoms of each side, so that it includes any band bending in the first 1 to 2 nm. The barrier for holes changes by as much the other way. A barrier lies between the Fermi level and a band edge of bulk GaAs, and is negative where the Fermi level is in that band. It wasn't tried in place of Ga or Pd or as an interstitial, where it may lie lower.", "warnings": ["HSE06 had a coarse k-mesh here, on which other contacts' shifts were up to about 0.1 eV off.", "Inside GaAs the dopant trades some charge with Pd, which lowers that reference by an amount that depends on its depth and density.", "Some of these results are doubtful; see the notes after them."], "dopant_density_in_1e14_per_cm2": 1.56, "segregation_energy_eV": {"from the interior of GaAs": {"r2SCAN": -1.14, "HSE06": -1.23}}, "electron_barrier_shift_eV": {"r2SCAN": -0.11, "HSE06": -0.15}, "lowest_site_at_the_interface": {"relaxed_in": "r2SCAN", "place": "the second atomic layer of GaAs", "sort": "in place of As", "height_over_the_boundary_A": -2.2, "neighbours": "4 Ga at 2.67 to 2.78 Å and 1 Pd at 2.82 Å", "replaces_atom": 101}, "barriers_eV": {"r2SCAN": {"clean": {"for electrons": 0.55, "for holes": 0.41}, "doped": {"for electrons": 0.44, "for holes": 0.52}}, "HSE06": {"clean": {"for electrons": 0.79, "for holes": 0.56}, "doped": {"for electrons": 0.64, "for holes": 0.71}}}, "at_a_lower_density_in_r2SCAN": {"dopant_density_in_1e14_per_cm2": 0.78, "segregation_energy_eV": {"from the interior of GaAs": -0.8}, "electron_barrier_shift_eV": -0.06, "neighbours_at_the_interface": "4 Ga at 2.67 to 2.75 Å and 1 Pd at 2.80 Å"}, "sites": [{"relaxed_in": "r2SCAN", "place": "the interior of GaAs", "sort": "in place of As", "height_over_the_boundary_A": -16.4, "neighbours": "4 Ga at 2.68 to 2.69 Å", "replaces_atom": 38, "counts_as_the_interface": false, "energy_eV": {"r2SCAN": 1.14, "HSE06": 1.23}, "raises_the_upper_ends_levels_against_the_lowers_by_eV": {"r2SCAN": 1.14}}, {"relaxed_in": "r2SCAN", "place": "the eighth atomic layer of GaAs", "sort": "in place of As", "height_over_the_boundary_A": -10.7, "neighbours": "4 Ga at 2.66 to 2.70 Å", "replaces_atom": 42, "counts_as_the_interface": false, "energy_eV": {"r2SCAN": 0.87}, "raises_the_upper_ends_levels_against_the_lowers_by_eV": {"r2SCAN": 1.12}}, {"relaxed_in": "r2SCAN", "place": "the fourth atomic layer of GaAs", "sort": "in place of As", "height_over_the_boundary_A": -5.0, "neighbours": "4 Ga at 2.66 to 2.74 Å", "replaces_atom": 79, "counts_as_the_interface": true, "energy_eV": {"r2SCAN": 0.36, "HSE06": 0.39}, "electron_barrier_shift_eV": {"r2SCAN": -0.58, "HSE06": -0.67}}, {"relaxed_in": "r2SCAN", "place": "the second atomic layer of GaAs", "sort": "in place of As", "height_over_the_boundary_A": -2.2, "neighbours": "4 Ga at 2.67 to 2.78 Å and 1 Pd at 2.82 Å", "replaces_atom": 101, "counts_as_the_interface": true, "energy_eV": {"r2SCAN": 0.0, "HSE06": 0.0}, "electron_barrier_shift_eV": {"r2SCAN": -0.11, "HSE06": -0.15}}], "change_in_an_electrons_potential_energy": {"about": "In r²SCAN, with the dopant on that lowest site: the median over the other atoms in slices of 4 Å, against the deep atoms of GaAs.", "height_over_the_boundary_A": [-30, -26, -22, -18, -14, -10, -6, -2, 2, 6, 9, 14], "eV": [0.0, 0.0, 0.0, 0.0, 0.0, 0.0, -0.02, 0.07, 0.11, 0.12, 0.11, 0.11]}, "structures": {"about": "Cartesian positions in Å, both relaxed in r²SCAN. The doped one has the lowest site at the interface, and began from PET-MAD's relaxed structure. Atoms count from 1.", "cell": [[8.0141, 0.0, 0.0], [0.0, 8.0141, 0.0], [0.0, 0.0, 60.3954]], "boundary_z": 38.11, "held_atoms": [1, 2, 8, 9, 15, 16, 22, 23, 29, 30, 31, 32, 33, 34, 123, 124, 129, 130, 135, 136, 141, 142, 147, 148, 153, 154, 159, 160, 165, 166], "clean": ["As 1.993 0.056 7.398", "Ga 4.170 4.029 9.005", "As 3.997 6.028 10.418", "Ga 6.000 1.987 11.835", "As 6.000 4.011 13.237", "Ga 8.012 0.005 14.670", "As 8.003 2.008 16.088", "As 1.992 3.876 7.787", "Ga 3.823 0.022 9.005", "As 3.997 2.021 10.418", "Ga 6.000 6.035 11.837", "As 6.000 0.005 13.268", "Ga 7.995 4.012 14.670", "As 8.003 6.015 16.088", "As 6.001 7.883 7.787", "Ga 7.829 4.029 9.005", "As 8.004 6.028 10.418", "Ga 1.993 2.028 11.837", "As 1.993 4.012 13.269", "Ga 3.988 0.005 14.670", "As 3.997 2.009 16.088", "As 6.000 4.062 7.398", "Ga 0.164 0.022 9.005", "As 8.004 2.021 10.418", "Ga 1.993 5.994 11.836", "As 1.993 0.004 13.238", "Ga 4.006 4.012 14.670", "As 3.997 6.016 16.088", "H 1.991 6.561 7.277", "H 1.995 4.652 6.500", "H 1.991 2.508 7.155", "H 6.002 6.514 7.157", "H 6.001 0.644 6.500", "H 6.000 2.554 7.277", "Ga 1.993 6.013 17.504", "As 1.993 0.005 18.920", "Ga 3.997 4.012 20.340", "As 3.995 6.015 21.758", "Ga 6.001 2.008 23.172", "As 6.001 4.011 24.589", "Ga 8.000 0.004 26.012", "As 7.997 2.008 27.430", "Ga 1.994 6.014 28.832", "As 1.994 0.004 30.244", "Ga 3.975 4.011 31.685", "Ga 1.993 2.011 17.505", "As 1.993 4.012 18.924", "Ga 3.995 0.005 20.340", "As 3.995 2.008 21.758", "Ga 6.001 6.015 23.173", "As 6.001 0.004 24.589", "Ga 7.999 4.011 26.012", "As 7.997 6.015 27.430", "Ga 1.994 2.008 28.832", "As 1.994 4.011 30.244", "Ga 3.975 0.004 31.685", "Ga 6.000 6.018 17.506", "As 6.000 0.005 18.926", "Ga 8.004 4.012 20.340", "As 8.006 6.015 21.758", "Ga 1.994 2.008 23.179", "As 1.994 4.011 24.599", "Ga 4.002 0.004 26.012", "As 4.005 2.008 27.430", "Ga 6.001 6.015 28.863", "As 6.001 0.004 30.288", "Ga 0.013 4.011 31.685", "Ga 6.000 2.006 17.506", "As 6.000 4.012 18.922", "Ga 8.006 0.005 20.340", "As 8.006 2.008 21.758", "Ga 1.994 6.015 23.179", "As 1.994 0.004 24.598", "Ga 4.002 4.011 26.012", "As 4.005 6.015 27.430", "Ga 6.001 2.008 28.863", "As 6.001 4.011 30.288", "Ga 0.013 0.004 31.685", "As 3.958 6.014 33.103", "Ga 6.001 2.007 34.446", "As 6.001 4.011 35.834", "Ga 7.901 0.003 37.393", "Pd 1.994 4.010 38.749", "Pd 0.041 4.011 40.828", "Pd 6.001 4.011 42.706", "Pd 7.985 2.007 38.900", "Pd 6.001 2.007 40.862", "Pd 3.982 2.007 42.709", "As 3.958 2.007 33.103", "Ga 6.001 6.014 34.446", "As 6.001 0.004 35.834", "Ga 7.901 4.011 37.393", "Pd 1.994 0.004 38.749", "Pd 0.041 0.004 40.828", "Pd 6.001 0.004 42.706", "Pd 7.985 6.014 38.901", "Pd 6.001 6.014 40.862", "Pd 3.982 6.014 42.709", "As 0.030 6.014 33.103", "Ga 1.994 2.007 34.602", "As 1.994 4.011 36.028", "Ga 4.101 0.003 37.393", "Pd 6.001 4.011 38.994", "Pd 3.948 4.011 40.828", "Pd 1.994 4.011 42.726", "Pd 4.018 2.007 38.900", "Pd 1.994 2.007 40.792", "Pd 0.006 2.007 42.709", "As 0.030 2.007 33.103", "Ga 1.994 6.014 34.602", "As 1.994 0.004 36.028", "Ga 4.101 4.011 37.393", "Pd 6.001 0.004 38.994", "Pd 3.948 0.004 40.828", "Pd 1.994 0.004 42.726", "Pd 4.018 6.014 38.901", "Pd 1.994 6.014 40.792", "Pd 0.006 6.014 42.709", "Pd 8.005 4.010 44.576", "Pd 6.001 4.010 46.434", "Pd 4.000 4.010 48.311", "Pd 1.995 4.010 50.174", "Pd 8.005 4.010 52.024", "Pd 6.000 4.010 53.895", "Pd 6.001 2.007 44.566", "Pd 4.003 2.007 46.442", "Pd 1.994 2.007 48.308", "Pd 8.005 2.006 50.171", "Pd 6.001 2.006 52.024", "Pd 3.997 2.006 53.895", "Pd 8.005 0.003 44.576", "Pd 6.001 0.003 46.434", "Pd 4.000 0.003 48.311", "Pd 1.995 0.003 50.174", "Pd 8.005 0.003 52.024", "Pd 6.000 0.003 53.895", "Pd 6.001 6.014 44.566", "Pd 4.003 6.014 46.442", "Pd 1.994 6.014 48.308", "Pd 8.005 6.014 50.171", "Pd 6.001 6.013 52.024", "Pd 3.997 6.013 53.895", "Pd 3.998 4.010 44.576", "Pd 1.994 4.010 46.443", "Pd 8.003 4.010 48.311", "Pd 6.002 4.010 50.176", "Pd 3.998 4.010 52.024", "Pd 1.993 4.010 53.895", "Pd 1.994 2.007 44.590", "Pd 8.000 2.007 46.442", "Pd 6.002 2.007 48.309", "Pd 3.998 2.006 50.171", "Pd 1.994 2.006 52.024", "Pd 8.004 2.006 53.895", "Pd 3.998 0.003 44.576", "Pd 1.994 0.003 46.443", "Pd 8.003 0.003 48.311", "Pd 6.002 0.003 50.176", "Pd 3.998 0.003 52.024", "Pd 1.993 0.003 53.895", "Pd 1.994 6.014 44.590", "Pd 8.000 6.014 46.442", "Pd 6.002 6.014 48.309", "Pd 3.998 6.014 50.171", "Pd 1.994 6.013 52.024", "Pd 8.004 6.013 53.895"], "doped": ["As 1.993 0.056 7.138", "Ga 4.170 4.029 8.744", "As 3.997 6.028 10.159", "Ga 6.000 1.988 11.579", "As 6.000 4.011 12.982", "Ga 8.013 0.006 14.417", "As 8.004 2.010 15.836", "As 1.992 3.876 7.526", "Ga 3.823 0.022 8.745", "As 3.997 2.021 10.159", "Ga 6.000 6.035 11.580", "As 6.000 0.005 13.013", "Ga 7.995 4.013 14.417", "As 8.003 6.016 15.836", "As 6.001 7.883 7.527", "Ga 7.829 4.029 8.745", "As 8.004 6.028 10.159", "Ga 1.994 2.028 11.580", "As 1.993 4.012 13.013", "Ga 3.988 0.006 14.417", "As 3.996 2.010 15.836", "As 6.000 4.062 7.138", "Ga 0.164 0.022 8.745", "As 8.004 2.021 10.160", "Ga 1.993 5.995 11.579", "As 1.993 0.004 12.983", "Ga 4.006 4.013 14.417", "As 3.997 6.016 15.836", "H 1.991 6.561 7.017", "H 1.995 4.652 6.240", "H 1.991 2.508 6.895", "H 6.002 6.514 6.897", "H 6.001 0.644 6.240", "H 6.000 2.554 7.017", "Ga 1.993 6.014 17.255", "As 1.993 0.006 18.672", "Ga 3.997 4.013 20.095", "As 3.997 6.017 21.513", "Ga 6.000 2.008 22.932", "As 6.001 4.013 24.350", "Ga 8.002 0.006 25.775", "As 8.003 2.013 27.191", "Ga 1.994 6.016 28.608", "As 1.994 0.006 30.022", "Ga 3.982 4.013 31.465", "Ga 1.993 2.012 17.255", "As 1.993 4.013 18.677", "Ga 3.996 0.006 20.093", "As 3.996 2.009 21.513", "Ga 6.000 6.017 22.932", "As 6.001 0.006 24.353", "Ga 8.004 4.013 25.769", "As 8.003 6.013 27.191", "Ga 1.994 2.010 28.608", "As 1.993 4.013 30.029", "Ga 4.001 0.006 31.436", "Ga 6.000 6.019 17.256", "As 6.000 0.006 18.676", "Ga 8.003 4.013 20.095", "As 8.004 6.017 21.514", "Ga 1.993 2.008 22.934", "As 1.994 4.013 24.351", "Ga 3.999 0.006 25.775", "As 3.999 2.013 27.191", "Ga 6.001 6.007 28.614", "As 6.001 0.006 30.018", "Ga 0.005 4.013 31.466", "Ga 6.000 2.007 17.255", "As 6.000 4.013 18.674", "Ga 8.005 0.006 20.094", "As 8.004 2.009 21.514", "Ga 1.993 6.018 22.934", "As 1.994 0.006 24.356", "Ga 3.997 4.013 25.769", "As 3.999 6.013 27.191", "Ga 6.001 2.018 28.614", "As 6.001 4.013 30.053", "Ga -0.013 0.006 31.437", "As 4.005 6.030 32.873", "Ga 6.001 1.990 34.315", "As 6.001 4.013 35.677", "Ga 7.932 0.005 37.318", "Pd 1.992 4.013 38.643", "Pd 0.096 4.012 40.808", "Pd 5.999 4.012 42.660", "Pd 7.980 1.993 38.868", "Pd 5.999 1.957 40.865", "Pd 3.977 2.009 42.705", "As 4.005 1.996 32.873", "Ga 6.001 6.035 34.314", "As 6.000 0.006 35.742", "Ga 7.739 4.013 37.436", "Pd 1.992 0.005 38.773", "Pd 0.030 0.005 40.811", "Pd 5.999 0.005 42.721", "Pd 7.980 6.032 38.868", "Pd 5.999 6.067 40.865", "Pd 3.977 6.015 42.705", "As -0.017 6.030 32.873", "Ga 1.994 1.849 34.267", "Te 1.994 4.013 35.824", "Ga 4.067 0.006 37.317", "Pd 5.999 4.012 39.161", "Pd 3.888 4.012 40.808", "Pd 1.992 4.012 42.726", "Pd 4.017 1.994 38.867", "Pd 1.992 2.004 40.769", "Pd 0.007 2.009 42.704", "As -0.017 1.996 32.873", "Ga 1.995 6.178 34.268", "As 1.993 0.007 35.862", "Ga 4.261 4.013 37.435", "Pd 5.999 0.005 38.930", "Pd 3.954 0.005 40.811", "Pd 1.992 0.005 42.710", "Pd 4.017 6.031 38.867", "Pd 1.992 6.021 40.769", "Pd 0.007 6.015 42.704", "Pd 8.002 4.012 44.567", "Pd 6.000 4.011 46.430", "Pd 4.000 4.011 48.310", "Pd 1.994 4.010 50.172", "Pd 8.005 4.010 52.024", "Pd 6.000 4.010 53.895", "Pd 5.999 2.016 44.554", "Pd 4.003 2.009 46.438", "Pd 1.993 2.008 48.308", "Pd 8.004 2.006 50.171", "Pd 6.001 2.006 52.024", "Pd 3.997 2.006 53.895", "Pd 8.009 0.005 44.576", "Pd 6.000 0.004 46.429", "Pd 3.999 0.004 48.309", "Pd 1.994 0.003 50.173", "Pd 8.005 0.003 52.024", "Pd 6.000 0.003 53.895", "Pd 6.000 6.007 44.554", "Pd 4.003 6.013 46.438", "Pd 1.993 6.014 48.308", "Pd 8.004 6.014 50.171", "Pd 6.001 6.013 52.024", "Pd 3.997 6.013 53.895", "Pd 3.997 4.012 44.567", "Pd 1.993 4.011 46.442", "Pd 8.001 4.011 48.310", "Pd 6.001 4.010 50.175", "Pd 3.998 4.010 52.024", "Pd 1.993 4.010 53.895", "Pd 1.993 2.005 44.585", "Pd 7.997 2.009 46.438", "Pd 6.000 2.008 48.309", "Pd 3.998 2.006 50.171", "Pd 1.994 2.006 52.024", "Pd 8.004 2.006 53.895", "Pd 3.990 0.005 44.576", "Pd 1.993 0.004 46.445", "Pd 8.002 0.004 48.309", "Pd 6.001 0.003 50.174", "Pd 3.998 0.003 52.024", "Pd 1.993 0.003 53.895", "Pd 1.993 6.018 44.585", "Pd 7.997 6.013 46.438", "Pd 6.000 6.013 48.309", "Pd 3.998 6.014 50.171", "Pd 1.994 6.013 52.024", "Pd 8.004 6.013 53.895"]}, "notes_on_the_results": {"warnings": ["On some of the other sites r²SCAN's Fermi level reaches a band edge, which limits their shifts.", "In r²SCAN a site about halfway to the interior of GaAs differs from the like site there by −0.27 eV, so that reference depends on its depth or its neighbours.", "In r²SCAN the segregation energy from GaAs changes by +0.34 eV at the lower density, so the main value isn't a lone dopant's."]}, "run_times": ["r²SCAN relaxation in our DFT code, 14 runs (166 atoms): 561 to 1,724 s each on 16 vCPUs (AMD EPYC).", "search of the dopant's sites with the learned potential PET-MAD (166 atoms): 158 s on 16 vCPUs (Intel Xeon).", "r²SCAN single point in our DFT code, 10 runs (166 to 332 atoms): 297 to 877 s each on 32 vCPUs (AMD EPYC).", "HSE06 single point in our DFT code, 8 runs (166 atoms): 505 to 774 s each on 32 vCPUs (AMD EPYC).", "r²SCAN single point in our DFT code, 8 runs (166 atoms): 160 to 283 s each on 16 vCPUs (AMD EPYC).", "r²SCAN relaxation in our DFT code, 3 runs (332 atoms): 561 to 1,290 s each on 32 vCPUs (AMD EPYC).", "run in our DFT code that needed a larger machine (332 atoms): 347 s on 32 vCPUs (AMD EPYC).", "run in our DFT code that needed a larger machine (332 atoms): 248 s on 60 vCPUs (AMD EPYC).", "r²SCAN single point in our DFT code (332 atoms): 554 s on 60 vCPUs (AMD EPYC).", "r²SCAN band edges of a bulk crystal in our DFT code, 2 runs (2 atoms): 5 to 7 s each on 16 vCPUs (AMD EPYC).", "HSE06 band edges of a bulk crystal in our DFT code (2 atoms): 8 s on 16 vCPUs (AMD EPYC)."]}